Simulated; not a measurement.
{"formula": "NaZnF3", "space_group": "Pnma", "property": "orbital make-up of the electronic states", "method": {"name": "r²SCAN, with Löwdin's projections of the states", "program": "our DFT code", "known_error": "In our tests on 61 crystals, our DFT code and VASP agreed within 0.05 eV on a centre and 1 point on a share nine times in ten, but another choice of orbitals often changes a share by 10 to 60% of itself, and typically moves a centre by 0.1 eV, or by 0.3 for an early metal's d and 0.7 for a metal's p."}, "notes": ["Our DFT code projects the states on free atoms' orbitals, made orthogonal by Löwdin's method, and our own script averages over energy, so counts and shares are approximate.", "A shell's centre is the mean energy of the middle 80% of its filled states, over all its element's atoms, and its marks are the means around their 10% and 90% points. Its count includes its share of the bonds, so a formally empty shell has one too.", "What a shell has below the lowest energy that is counted, as in the 2s bands of N, O and F, is left out, so its count can be short.", "In our tests against measurement (in arXiv:1505.05245 and arXiv:2007.11150), r²SCAN put the d states of Zn and Cd 1.6 to 3.2 eV too high.", "Energies are from the valence-band top, and states are counted down to −12 eV, or −17 for Zn 3d. A shell may have gaps between its marks, so its centre is a mean and needn't be a level. Weight in a distant band can pull a mark far out, and the centre too.", "The shares of the highest filled and the lowest empty state are means over any states that are degenerate with them. Those within 0.3 eV can differ, since a flatter band nearby can outweigh that state.", "The remaining notes are on the crystal's structure and ground state.", "The gap of a halide in r²SCAN is typically 25 to 35% too narrow, by our tests."], "caution": "Some of these results are doubtful; see the notes after them.", "values": {"filled_shells": {"Zn 3d": {"electrons_per_atom": 10.0, "centre_eV": -3.13, "lower_mark_eV": -4.8, "upper_mark_eV": -1.1}, "F 2p": {"electrons_per_atom": 5.8, "centre_eV": -2.76, "lower_mark_eV": -4.8, "upper_mark_eV": -1.2}}, "shares_within_0.3_eV_of_the_valence_band_top_percent": {"F 2p": 57, "Zn 3d": 42, "the rest": 1}, "shares_within_0.3_eV_of_the_conduction_band_bottom_percent": {"F 2p": 4, "the rest": 96}, "shares_of_the_highest_filled_state_percent": {"F 2p": 58, "Zn 3d": 42}, "shares_of_the_lowest_empty_state_percent": {"F 2p": 2, "the rest": 98}}, "structure": {"cell": {"a": 5.584, "b": 7.719, "c": 5.364}, "sites": [["Na", "4c", 0.0613, 0.25, 0.4821], ["Zn", "4a", 0, 0, 0], ["F", "4c", 0.4606, 0.25, 0.6087], ["F", "8d", 0.1997, 0.5568, 0.6954]], "relaxed_in": "r²SCAN", "starting_structure": "a measured one from the Crystallography Open Database"}, "ground_state": {"method": "r²SCAN", "program": "our DFT code", "energy_above_hull_meV_per_atom": 0, "magnetic_order": "none"}, "notes_on_the_results": {"notes": ["The rest of the states lies in shells that aren't named, such as most elements' outer s, or in no orbital, as between the atoms. At the conduction-band bottom it is so large that the named shells are a poor description. Most metals' empty p shells aren't projected on, so their neighbours' counts and shares take in part of that weight."]}, "run_times": {"this_property": ["Our DFT code, r²SCAN single point with density of states (20 atoms, 100 k-points, 770-point k-mesh for the density of states): 25 s on 16 vCPUs (AMD EPYC)."]}}